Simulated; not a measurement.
{"formula": "IrAg2Zn8", "space_group": "Immm", "property": "Bader charges", "method": {"name": "r²SCAN, with Bader's analysis of the density", "program": "our DFT code", "known_error": "In our tests on over 100 crystals, our DFT code's and VASP's mean charges of an element differed by 0.01 e in the median, and by about 0.3 e at most, in perchlorates, where our DFT code's match a calculation with all the electrons."}, "notes": ["Sites are numbered by element in the order of the structure's list, and are given only where an element's atoms differ by 0.05 e or more.", "A Bader charge is not an oxidation state: in a salt it's usually smaller, and in an alloy it also counts how the atoms share the space.", "Our own script averages the atoms' charges, and gives any maximum of the density on a bond between two like atoms of a non-metal or metalloid to those atoms.", "Electrons between the atoms, as in an electride, count as an atom's unless the density has a maximum there.", "The values leave out spin–orbit coupling."], "structure": {"cell": {"a": 4.219, "b": 6.751, "c": 11.481}, "sites": [["Ir", "2a", 0, 0, 0], ["Ag", "4i", 0, 0, 0.295], ["Zn", "4h", 0, 0.2108, 0.5], ["Zn", "4j", 0.5, 0, 0.1485], ["Zn", "8l", 0, 0.2953, 0.1386]], "relaxed_in": "r²SCAN", "starting_structure": "a calculated one from the Alexandria database"}, "values": {"mean_charges_e": {"Ir": -1.13, "Ag": -0.46, "Zn": 0.26}, "charges_of_unlike_sites_e": {"Zn1": 0.22, "Zn2": 0.33, "Zn3": 0.24}, "mean_basin_volumes_Å3": {"Ir": 20.5, "Ag": 18.1, "Zn": 13.3}}, "ground_state": {"method": "r²SCAN", "program": "our DFT code", "energy_above_hull_meV_per_atom": 67, "magnetic_order": "none"}, "run_times": {"this_property": ["Our DFT code, r²SCAN single point with Bader charges (11 atoms, 540 k-points): 74 s on 4 vCPUs (Intel Xeon)."]}}